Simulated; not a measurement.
{"formula": "LiAgSe", "space_group": "Fddd", "property": "refractive index and optical absorption", "method": {"name": "r²SCAN by independent particles, moved to HSE06's gap, without excitons, local fields, phonons or spin–orbit coupling", "program": "our DFT code", "known_error": "In our tests on 54 crystals with direct gaps over 1.2 eV, it missed the refractive index measured below the gap by 3% on average, while Abbe numbers were about a quarter too high, and absorption near the edge was often only half the measured."}, "notes": ["The onsets share the error of HSE06's gap. In our tests on 80 compounds of Cu or Ag, HSE06 missed the measured gap by 0.35 eV on average, and was usually too narrow.", "The remaining notes are on the crystal's structure and ground state.", "r²SCAN puts Cu's and Ag's filled d levels too high, so such a compound's gap is typically 0.6 to 1.1 eV too narrow, and can close."], "values": {"refractive_index_at_long_wavelengths": 2.39, "electronic_permittivity": 5.73, "refractive_index_at_589_nm": 2.57, "refractive_index_at_589_nm_by_polarisation": {"along a": 2.6, "along b": 2.6, "along c": 2.52}, "birefringence_at_long_wavelengths": 0.052, "birefringence_at_589_nm": 0.085, "abbe_number": null, "onset_of_direct_absorption_at_1_per_μm_eV": 2.96, "onset_above_band_gap_eV": 0.59, "onset_of_direct_absorption_at_10_per_μm_eV": 3.51, "direct_absorption_at_589_nm_per_μm": 0, "efficiency_of_an_ideal_solar_cell_0.5_μm_thick_by_direct_absorption_percent": 4.5}, "structure": {"origin_choice": 2, "cell": {"a": 8.685, "b": 9.67, "c": 12.256}, "sites": [["Li", "16g", 0.125, 0.125, 0.4853], ["Ag", "16c", 0, 0, 0], ["Se", "16f", 0.125, 0.4195, 0.125]], "relaxed_in": "r²SCAN", "starting_structure": "a calculated one from the Alexandria database"}, "ground_state": {"method": "r²SCAN", "program": "our DFT code", "energy_above_hull_meV_per_atom": 25, "magnetic_order": "none"}, "repeats": [{"of": "an absorption spectrum", "report": ["Where the record gives no value, any figure that this repeat has for it isn't a value either.", "Optical spectrum by independent particles, in VASP with r²SCAN, on the structure that r²SCAN relaxed in our DFT code, without excitons, local fields, phonons or spin–orbit coupling. It takes from our DFT code what the highest bands add to ε₁. VASP's own direct gap at our DFT code's k-point is 1.89 eV, against 1.90 in our DFT code. VASP's spectrum is moved to the first run's gaps in HSE06, which weren't repeated here. VASP's usual k-meshes left some of the spectrum's values unsettled, so they are all from a denser run.", "It gives: Kane energy of the transition across the least direct gap, 0.10 eV; photon energy at which absorption reaches 1 per μm, 3.06 eV; height of the onset of absorption above the band gap, 0.69 eV; absorption coefficient at 589 nm, 0.00 per μm; spread of the onset of absorption between polarisations, 0.35 eV; refractive index at 589 nm, 2.57; birefringence at 589 nm, 0.078; electronic permittivity by independent particles, 5.72; long-wave birefringence by independent particles, 0.049; limiting solar efficiency of a film 500 nm thick, 3.8%."]}], "notes_on_the_results": {"notes": ["Every transition is moved up by 0.47 eV, which makes the least direct gap 2.37 eV, as in HSE06. That is also its band gap.", "The transition across r²SCAN's least direct gap, at Γ, is weak: its Kane energy 2|p|²/m is 0.10 eV, as a mean over polarisations (0.29 along a, 0.00 along b and 0.00 along c). The first transition at that point whose mean Kane energy is 1 eV or more lies 0.57 eV higher.", "Direct absorption that is under 1 per μm, but can still matter in a thick piece, begins at the least direct gap of 2.37 eV.", "Some polarisation reaches 1 per μm at 2.93 eV, and at 3.35 eV all of them do, a spread of 0.41 eV. By axis, it is first reached at 3.35 eV along a, 2.93 eV along b and 3.34 eV along c.", "Up to 9 eV, the mean ε₂, smoothed by 0.1 eV, has a peak of 8.6 at 4.8 eV.", "The mean index rises by 0.1657 from 656 to 486 nm, for an Abbe number of 9.5, which doesn't count, since the crystal absorbs at or near those wavelengths.", "Sunlight (AM1.5G) offers 8.0 mA/cm² above the band gap of 2.37 eV, of which a film 500 nm thick on a mirror, with no reflection at its front, absorbs 2.4. With only the radiative loss of a perfect absorber with that gap, a film's efficiency would be 4.5%."]}, "run_times": {"this_property": ["Our DFT code, HSE06 single point with band energies (12 atoms, 45 k-points, bands at 5 k-points): 31 s on 16 vCPUs (Intel Xeon).", "Our DFT code, r²SCAN single point with independent-particle optics (12 atoms, 75 k-points, 125 bands, k·p interpolation between the k-points): 73 s on 4 vCPUs (Intel Xeon).", "Our DFT code, r²SCAN single point with independent-particle optics (12 atoms, 75 k-points, 1 k-point for the optics, 21 empty bands): 17 s on 4 vCPUs (Intel Xeon).", "Together these used 14 vCPU-minutes."]}}